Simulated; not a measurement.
{"formula": "C", "space_group": "P6_3/mmc", "property": "relaxed structure and ground state", "method": {"name": "r²SCAN+D3", "program": "dft", "in_general": "The crystal is relaxed with density functional theory in a plane-wave PAW code, using r²SCAN+D3, with spin. That is r²SCAN, a meta-GGA functional, with the D3(BJ) correction for dispersion forces. DFT starts from a learned potential's guess (PET-MAD or PET-OMat) where that lies near the starting structure, and from the starting structure too where the guess goes far. A few collinear magnetic orders are tried wherever a moment survives, and the relaxation keeps the starting symmetry unless such an order lowers it. All this is at 0 K, for perfectly ordered crystals, without zero-point energy, spin–orbit coupling or a Hubbard U. D3 adds an attraction between pairs of atoms, whose strength goes by their elements and their numbers of neighbours. It is used with Becke–Johnson damping and without its three-body term. D4 has one, but its pair terms differ too, since they depend on charges and have other fitted numbers. In the binding between layers, chains or molecules, that difference outweighed the triples in about half of 38 crystals that we compared. For some elements the pairs' strength can change abruptly with the number of neighbours, which put steps of up to 75 meV per atom in the energies of their measured crystals as we scaled the cells. Such steps turned up with Cr, Mn, Fe, Co, Ni, Ge, Mo, Tc, Ru, Pd, In, Sn, W, Re, Tl and Pb, though seldom with some of them."}, "structure": {"cell": {"a": 2.455, "c": 6.732}, "sites": [["C", "2b", 0, 0, 0.25], ["C", "2c", "1/3", "2/3", 0.25]], "relaxed_in": "r²SCAN+D3", "starting_structure": "a measured one from the Crystallography Open Database", "before_relaxation": {"space_group": "P6_3/mmc", "cell": {"a": 2.464, "c": 6.711}, "sites": [["C", "2b", 0, 0, 0.25], ["C", "2c", "1/3", "2/3", 0.25]]}}, "values": {"volume_Å3_per_atom": 8.79, "density_g_per_cm3": 2.27, "formation_energy_eV_per_atom": 0.0, "band_gap_eV": 0.0, "magnetic_order": "none"}, "measured": ["Measured at an unlisted temperature: a = 2.464 Å and c = 6.711 Å (Trucano and Chen, Nature, 1975; COD 9011577). The relaxed volume is 0.4% smaller."], "notes_on_the_results": {"notes": ["Relaxed C: space group P6_3/mmc, 4 atoms in the primitive cell, 8.79 Å³ per atom, 2.27 g/cm³", "Neighbours: C1 has 3 C at 1.42 Å. C2 has 3 C at 1.42 Å.", "The strongest bonds, judged by their lengths, form layers, and the shortest contact between those is C–C at 3.37 Å.", "DFT ends in this structure both from the starting structure and from a learned potential's guess.", "Formation energy: 0.000 eV per atom, from graphite (space group P6_3/mmc).", "Magnetism: no moments survive from a start with parallel spins.", "Band gap (r²SCAN+D3): none, as the valence and conduction bands overlap, by at least 0.03 eV. The density of states at the Fermi level, averaged over about 0.1 eV, is under 0.02 per eV per atom."]}, "run_times": {"this_calculation": ["r²SCAN+D3 single point, 2 runs (4 atoms, spin-polarised): 2 s (324 k-points) and 3 s (243 k-points) on 4 vCPUs (AMD EPYC).", "r²SCAN+D3 relaxation, 3 runs (4 atoms): from 3 s (1,350 k-points, 3 steps) to 8 s (1,125 k-points, 9 steps) on 4 vCPUs (AMD EPYC), summing to 14 s.", "r²SCAN+D3 relaxation (4 atoms, 7,290 k-points, 4 steps): 6 s on 16 vCPUs (Intel Xeon).", "r²SCAN+D3 single point with band energies, 4 runs (4 atoms, 1,536 k-points): from 1 s (bands at 8 k-points) to 9 s (bands at 1,314 k-points) on 4 vCPUs (AMD EPYC), summing to 14 s.", "s-dftd3, D3 dispersion energies at several volumes (4 atoms): 1 s on 4 vCPUs (Intel Xeon).", "Together these used 3.9 vCPU-minutes."]}}